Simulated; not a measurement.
{"property": "capture of carriers at a defect's level", "host": "Hf₀.₅Zr₀.₅O₂ in hafnia's polar orthorhombic form, with Hf and Zr in alternate (001) planes", "formula": "HfZrO4", "space_group": "Pc", "defect": "F on a site of O next to a vacancy of Zr", "symbol": "F_O–v_Zr", "level": "(+1/0)", "lies_on": "site 3 of O's 4 kinds (2 Hf and 2 Zr at a mean 2.19 Å in the crystal)", "method": "Every value is calculated by DFT, and not measured, in our plane-wave PAW DFT code. Each is under its method's name: the screened hybrid HSE06; DD-r²SCAN, which is r²SCAN with a share of 1/ε∞ = 0.205 of unscreened exact exchange; the middle-range hybrid HISS; or plain r²SCAN, whose gap is too narrow. The cell has 144 sites, on r²SCAN's lattice, with one mean-value k-point and smooth cutoffs centred on 510 eV (HSE06 and HISS) and 570 eV (DD-r²SCAN and r²SCAN). Each charge's start came from a search of many sites, shapes and spins in r²SCAN and HSE06, on an earlier build. HSE06 relaxed those starts. To find two states that a downhill path joins, one charge's structure is then given the other charge and relaxed. Each method relaxed both states at those spins, and followed each along the line through the minima, with closed shells kept unpolarised. Lower electronic states were searched for at both minima's structures, and not at the other points. The points take a looser SCF tolerance than the default, which moved a test's energy by under 0.2 meV. Where the carrier leaves its orbital on the defect, the difference of the two curves is extended as a straight line. Levels have Kumagai and Oba's correction (Phys. Rev. B 89, 195205), and count from that method's own band edges. The ions beyond the cell are added, as a second vibration that a point charge displaces, to the relaxation energies, Huang–Rhys factors, light, barriers and cross-sections. Cross-sections follow Alkauskas, Yan and Van de Walle (Phys. Rev. B 90, 075202), on each method's anharmonic curves. All take HSE06's electron–phonon coupling with the bands within 26 meV of the edge, uncorrected for the cell's charge, and a point charge's Sommerfeld factor at HSE06's harmonic mean mass. That analysis is by our own code. There is no spin–orbit coupling, dispersion term, vibrational entropy or narrowing of the gap by vibrations.", "lab_check": {"result": "This kind missed most of the marks that were set before it was compared with measurements. Only its levels passed. The figures are HSE06's, mostly for Si, Ge and GaN, and no gate oxide or silicon nitride was checked.", "levels": "Passed in HSE06 and DD-r²SCAN, and missed in the other two. 55 of 57 were found, and missed by 0.13 eV on average (10% of the gap), and by up to 0.67. DD-r²SCAN's missed by 0.13, HISS's by 0.18 and r²SCAN's by 0.28. Differences within a host missed by 0.14 eV, which is 90% of their mean size, though those over 0.2 eV had the right sign in 93% of pairs. The only three in oxides (Ga₂O₃ and ZnO) were all about 0.4 eV too shallow (34 to 71% of their depth). HSE06's gaps of GaN and AlN are 8% too narrow, and the other hybrids' 5 to 16% too wide. Oxides' gaps may be further off.", "relaxation_energies": "Missed. 20 were too large by 0.17 eV on average (53% of the measured mean), as an offset and not a factor, and the other hybrids' were larger still. In GaN about 0.07 eV of that comes from how the measured ones are defined. Changes within a host were good to 28%, and those over 0.1 eV had the right sign in 96% of pairs. Ten phonon energies were 37% too low, largely as they leave out the ions beyond the cell.", "light": "Missed. All 16 energies were too low, by 0.45 eV on average (17%; DD-r²SCAN's missed by 12% and HISS's by 11%) and by up to 1.3 in ZnO, though changes over 0.2 eV within a host all had the right sign. Ten widths in GaN were within 11% on average, but their order was unreliable.", "cross_sections": "Missed badly. 30 of 44 got a value. The 16 that release under three times their relaxation energy were off by a median factor of 10, and by up to 10⁵. The other 14 were off by a median factor of about 6,000, and by up to 10¹⁰ or more, nearly all too low, as were all 7 at attractive centres.", "barriers": "Missed. The cross-sections' own had a value for only 11, which missed by 0.02 eV on average, or as much as their size. Of the 16 classical barriers on the curves, 8 were under 0.1 eV, and the rest were 0.12 to 2.3 eV. So a high barrier or a small cross-section here doesn't show that the real capture is slow."}, "known_error": "A random sample, of 69 levels of 25 defects, was repeated in HSE06 in a cell about twice as large, at one k-point. In gaps over 2 eV the levels moved by 0.3% of the gap on average, the relaxation energies by 1.5% of their mean and the barriers by 5% of theirs. In narrower gaps those were 1.3%, 7% and 27%, the last mostly in a few cases. Cross-sections typically moved under twofold, but at worst by over 10⁵ (in Ge). By the later, fuller set of those repeats, about one in nine distances between the minima, and one in seven Huang–Rhys factors, moved by 10% or more. Searching 26 crossings in all coordinates changed their barriers by about 20% of their mean, and lowered 5 by over 0.1 eV. In a small cell, VASP's HSE06 repeated 172 sums of the two relaxation energies to 0.3% of their mean in the wider gaps, and to 0.5% in the narrower. In one more it ended in another electronic state, and was 55% higher. A barrier that rests on an extended curve is rough. Searching 61 defects again, with three times the random moves, found a lower state at 7 of their 183 stable charges (4%).", "definitions": "Q is the mass-weighted distance along the straight line from the higher charge's minimum (x = 0) to the lower's (x = 1). A charge's relaxation energy is its energy at the other's structure above its own minimum. Its phonon energy is from the cell's curvature along Q about that minimum, and its Huang–Rhys factor counts the phonons in its relaxation. A barrier on the curves is the least classical energy at which the two states meet, with the carrier at its band's edge. Tunnelling or a crossing off the line can make a real activation energy far lower, and a repulsive centre's field adds to it. Marcus's is (released − λ)²/4λ, for the mean relaxation energy λ, where the two are within twofold. A capture is inverted if it releases more than the final charge's relaxation energy. Light's energies are vertical ones, between the level and that band's edge. They're given where they lie in the gap and both charges keep the carrier on the defect, and don't show that it glows. A width is at half height, for a Gaussian. It takes one vibration along the line for all those in the cell, and so is narrower than they would give wherever soft and stiff ones both take part. A cross-section is for direct capture by many phonons alone, into one final structure, and is the coefficient over √(3kT/m), with the density-of-states mass. It leaves out capture through excited or hydrogen-like states, other vibrations, Auger capture and light, so a real one can be far larger. The carrier is taken to be in its band, though many oxides trap holes by themselves. A host's atom between the sites, with an empty site beside it, has sometimes just swung aside by about 1 Å, with its bonds whole. A small v is a vacancy.", "notes_with_values_in_HSE06_unless_they_name_another_method": ["In this host HSE06 traps a hole with no defect, about 0.35 eV from its band's edge. So a defect binds one only by as much as its level is deeper than that.", "Some of these results are doubtful; see the notes after them."], "band_gap_eV": {"HSE06": 5.62, "DD-r²SCAN": 6.33, "HISS": 6.49, "r²SCAN": 4.47}, "level_above_valence_band_eV": {"HSE06": 1.47, "DD-r²SCAN": 1.65, "HISS": 1.99, "r²SCAN": 0.57}, "distance_between_the_minima_u½Å": {"HSE06": 6.47, "DD-r²SCAN": 6.46, "HISS": 6.39, "r²SCAN": 6.6}, "longest_move_of_an_atom_Å": {"HSE06": 1.06, "DD-r²SCAN": 1.06, "HISS": 1.06, "r²SCAN": 1.08}, "part_of_each_relaxation_energy_from_ions_beyond_the_cell_eV": 0.29, "states": [{"charge": 1, "net_spin_μB": 0, "structure_in_HSE06": "One O lies between the sites, with 2 O at 1.42 to 1.43 Å. One F lies on a 4-fold site of O, with 2 Hf at 2.18 to 2.28 Å, 1 Zr at 2.29 Å and 6 O at 2.48 to 2.77 Å. A 7-fold site of Zr is empty, 1.07 Å from the O and 2.13 Å from the F. A 3-fold site of O is empty, 1.76 Å from the O and 3.40 Å from the F. The two empty sites are 2.03 Å apart. Those two atoms are 2.86 Å apart.", "relaxation_energy_eV": {"HSE06": 2.43, "DD-r²SCAN": 2.52, "HISS": 3.1, "r²SCAN": 1.42}, "phonon_energy_meV": {"HSE06": 83, "DD-r²SCAN": 82, "HISS": 92, "r²SCAN": 72}, "Huang_Rhys_factor": {"HSE06": 29.0, "DD-r²SCAN": 31.0, "HISS": 34.0, "r²SCAN": 19.0}}, {"charge": 0, "net_spin_μB": 1, "structure_in_HSE06": "One O lies between the sites, with 1 O at 1.31 Å and 1 Hf at 2.40 Å. One F lies on a 4-fold site of O, with 2 Hf at 2.18 to 2.26 Å, 1 Zr at 2.28 Å and 6 O at 2.49 to 2.79 Å. A 7-fold site of Zr is empty, 1.60 Å from the O and 2.13 Å from the F. A 3-fold site of O is empty, 1.07 Å from the O and 3.38 Å from the F. The two empty sites are 2.03 Å apart. Those two atoms are 3.49 Å apart.", "relaxation_is_a_rough_one_from_an_extended_curve_in": "HSE06, HISS and r²SCAN", "relaxation_energy_eV": {"HSE06": 4.49, "DD-r²SCAN": 4.27, "HISS": 5.1, "r²SCAN": 3.95}, "phonon_energy_meV": {"HSE06": 32, "DD-r²SCAN": 32, "HISS": 33, "r²SCAN": 30}, "Huang_Rhys_factor": {"HSE06": 140.0, "DD-r²SCAN": 130.0, "HISS": 150.0, "r²SCAN": 120.0}}], "electron_capture": {"reaction": "F_O–v_Zr(+1) + e⁻ → F_O–v_Zr(0)", "centre": "attractive", "energy_released_eV": {"HSE06": 4.15, "DD-r²SCAN": 4.68, "HISS": 4.51, "r²SCAN": 3.89}, "barrier_rests_on_an_extended_curve_in": "HSE06, DD-r²SCAN, HISS and r²SCAN", "barrier_on_the_curves_eV": {"HSE06": 0.01, "DD-r²SCAN": 0.0, "HISS": 0.03, "r²SCAN": 0.0}, "Marcus's_barrier_eV": {"HSE06": 0.03, "DD-r²SCAN": 0.12, "HISS": 0.01}, "emitted_light_eV": {"DD-r²SCAN": 0.41}, "no_cross_section": "No usable electron–phonon coupling was obtained."}, "hole_capture": {"reaction": "F_O–v_Zr(0) + h⁺ → F_O–v_Zr(+1)", "centre": "neutral", "energy_released_eV": {"HSE06": 1.47, "DD-r²SCAN": 1.65, "HISS": 1.99, "r²SCAN": 0.57}, "Marcus's_barrier_eV": {"HSE06": 0.29, "DD-r²SCAN": 0.22, "HISS": 0.27}, "absorbed_light_that_frees_the_carrier_eV": {"DD-r²SCAN": 5.92}, "no_cross_section": "No usable electron–phonon coupling was obtained."}, "agreement_between_methods": {"the_level_lies": {"in the gap's lower half": "HSE06, DD-r²SCAN, HISS and r²SCAN"}, "the_lower_barrier_on_the_curves_is": {"the electron's": "HSE06, DD-r²SCAN, HISS and r²SCAN"}, "the_electron's_capture_is": {"not inverted": "HSE06, HISS and r²SCAN", "inverted": "DD-r²SCAN"}, "the_hole's_capture_is": {"not inverted": "HSE06, DD-r²SCAN, HISS and r²SCAN"}, "range_of_λ_among_the_hybrids_as_percent_of_its_mean": 19}, "atoms_in_HSE06": {"orbital_that_takes_the_carrier": "By Löwdin's projections at x = 0.44 and one k-point, which can make like atoms differ, it has 40% on O1 (mostly p), 28% on O2 (mostly p) and 15% on O3 (mostly p), and 2% on the half of the atoms that is furthest from the defect.", "bonds_and_near_distances_that_change_most_Å_from_+1_to_0": ["O2–O1 1.425 → 3.015", "Hf3–O1 3.507 → 2.400", "O2–O3 2.303 → 3.112", "Zr4–O2 3.657 → 3.010", "O5–O2 4.024 → 4.466", "O2–O8 4.405 → 4.808", "Hf5–O2 2.231 → 1.978", "Hf4–O2 2.181 → 1.929", "Zr3–O3 2.132 → 2.274"], "columns": "atom | place at x = 0, in Å from the defect's middle | move to x = 1, in Å | moments at x = 0 and 1, in μB | Bader charges likewise", "nearest_atoms": ["O1 | -0.88 -0.53 0.03 | 0.24 -0.48 -0.91 | 0.00 0.57 | -0.07 -0.29", "F1 | 0.94 1.40 1.09 | 0.02 -0.01 -0.02 | 0.00 0.00 | -0.80 -0.80", "O2 | -1.08 -0.65 1.44 | 0.06 0.07 0.64 | 0.00 0.00 | -0.73 -1.30", "O3 | -2.17 -0.53 -0.59 | 0.28 -0.14 -0.33 | 0.00 0.33 | -0.72 -0.52", "Hf1 | -0.19 2.79 2.33 | 0.00 -0.03 -0.01 | 0.00 0.00 | 2.81 2.81", "O4 | 1.11 -3.31 -1.44 | -0.01 -0.02 -0.01 | 0.00 0.00 | -1.41 -1.40", "Hf2 | 2.53 0.39 2.36 | 0.00 0.01 -0.01 | 0.00 0.00 | 2.80 2.79", "Zr1 | 2.20 2.79 -0.22 | 0.00 0.01 0.00 | 0.00 0.00 | 2.75 2.75", "Hf3 | -0.18 -2.36 -2.88 | -0.02 0.05 0.02 | 0.00 0.01 | 2.75 2.76", "Zr2 | 2.35 -2.30 -0.08 | -0.02 -0.01 0.00 | 0.00 0.00 | 2.71 2.71", "O5 | -1.68 1.95 -1.58 | 0.01 -0.05 -0.01 | 0.00 0.01 | -1.34 -1.34", "O6 | -1.77 1.92 1.21 | 0.02 -0.02 -0.02 | 0.00 0.00 | -1.32 -1.33", "O7 | 1.12 1.41 3.56 | -0.01 -0.01 -0.01 | 0.00 0.00 | -1.39 -1.39", "O8 | 1.28 1.57 -1.55 | 0.00 0.01 -0.01 | 0.00 0.00 | -1.32 -1.32", "Zr3 | -3.15 -2.36 -0.13 | -0.01 -0.02 0.01 | 0.00 0.02 | 2.73 2.72", "Hf4 | -0.09 -2.35 2.36 | -0.04 0.11 0.03 | 0.00 0.00 | 2.79 2.75", "Hf5 | -2.79 0.49 2.31 | 0.09 -0.05 0.05 | 0.00 0.00 | 2.78 2.77", "Zr4 | -0.46 0.40 4.89 | -0.04 -0.01 -0.01 | 0.00 0.00 | 2.74 2.74"]}, "curves_in_HSE06": {"columns": "x | Q in u½Å | the cell's energy in eV above its own minimum, of F_O–v_Zr(+1) | of F_O–v_Zr(0). Brackets mark a point that the curve leaves out, as one charge's electrons are changing their state there or before it, and a dash one that wasn't obtained.", "points": ["-0.23 | -1.47 | 2.666 | (6.637)", "-0.18 | -1.16 | 1.450 | (5.417)", "-0.13 | -0.83 | 0.625 | (4.579)", "-0.09 | -0.61 | 0.305 | (4.243)", "0.00 | 0.00 | 0.000 | (3.769)", "0.11 | 0.72 | 0.232 | 2.937", "0.22 | 1.44 | 0.671 | 1.964", "0.33 | 2.16 | 1.106 | 1.357", "0.44 | 2.87 | 1.471 | 0.983", "0.56 | 3.59 | 1.740 | 0.707", "0.67 | 4.31 | 1.894 | 0.446", "0.78 | 5.03 | 1.990 | 0.207", "0.89 | 5.75 | 2.065 | 0.054", "1.00 | 6.47 | 2.148 | 0.000", "1.18 | 7.64 | 2.392 | 0.177", "1.32 | 8.56 | (2.843) | 0.664", "1.44 | 9.33 | – | 1.469", "1.55 | 10.03 | – | 2.676"]}, "host_crystal": {"primitive_cell_Å": ["0.0000 5.0511 0.0000", "-0.0077 0.0000 5.0781", "5.2654 0.0000 -0.0080"], "supercell_matrix": [[-2, 1, -1], [1, -2, -1], [-1, -2, 1]], "nearest_image_Å": 12.5, "means_over_directions_in_r²SCAN": {"optical_permittivity": 4.88, "static_permittivity": 23.6, "mean_longitudinal_optical_phonon_meV": 83}, "masses_of_one_band_and_valley_in_HSE06": {"electron": {"density_of_states": 1.8, "harmonic_mean": 1.8}, "hole": {"density_of_states": 2.5, "harmonic_mean": 1.7}}}, "notes_on_the_results": {"notes_with_values_in_HSE06_unless_they_name_another_method": ["The search for starts, in HSE06 or r²SCAN, met a state a little under its own lowest F_O–v_Zr(+1), at this charge or another, in which the host had rearranged further or another defect had formed. That state wasn't taken as a start.", "In r²SCAN the search's lowest F_O–v_Zr(+1) had a net spin of 2 μB, but that method's values here are at HSE06's spin.", "At the other charge's structure F_O–v_Zr(+1) has a lower electronic state than the one whose values are given: by 0.89 eV in HSE06 (net spin 2 μB), 1.09 eV in DD-r²SCAN (net spin 2 μB), 1.31 eV in HISS (net spin 2 μB) and 0.53 eV in r²SCAN (net spin 2 μB).", "This F_O–v_Zr(0) lies 0.36 eV above the lowest that was found at that charge, which lies on site 2 of O's 4 kinds (2 Hf and 1 Zr at a mean 2.11 Å in the crystal). The level between the two charges' lowest states, which needs a change of site, is at 1.11 eV from the valence band's edge.", "In HSE06, DD-r²SCAN, HISS and r²SCAN an atom moves by over 0.6 Å, so one straight vibration describes the change only roughly.", "In DD-r²SCAN the carrier changes its orbital on the defect between the minima. The curves keep to one orbital, so barriers beyond that change are less sure."]}, "run_times": ["HSE06 relaxation and search for lower electronic states in our DFT code, 4 runs (143 atoms): 30 to 152 s each on one H100.", "HSE06 in our DFT code: both charges' relaxations, the points of both curves, and the searches for lower electronic states (143 atoms): 412 s on one H100.", "HSE06 relaxation of the perfect supercell, and band edges in the primitive cell, in our DFT code (144 atoms): 24 s on one H200.", "HSE06 electron–phonon couplings with the band edges in our DFT code (143 atoms): 61 s on one H100.", "DD-r²SCAN in our DFT code: both charges' relaxations, the points of both curves, and the searches for lower electronic states (143 atoms): 490 s on one H100.", "DD-r²SCAN relaxation of the perfect supercell, and band edges in the primitive cell, in our DFT code (144 atoms): 31 s on one H200.", "HISS in our DFT code: both charges' relaxations, the points of both curves, and the searches for lower electronic states (143 atoms): 447 s on one H100.", "HISS relaxation of the perfect supercell, and band edges in the primitive cell, in our DFT code (144 atoms): 34 s on one H200.", "r²SCAN in our DFT code: both charges' relaxations, the points of both curves, and the searches for lower electronic states (143 atoms): 1,913 s on 32 vCPUs (AMD EPYC 9755).", "r²SCAN relaxation of the perfect supercell, and band edges in the primitive cell, in our DFT code (144 atoms): 30 s on 32 vCPUs (AMD EPYC)."]}